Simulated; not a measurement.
{"formula": "Ba2CaMnO6", "space_group": "C2/c", "property": "relaxed structure and formation energy", "method": {"name": "r²SCAN+U (U = 1.7 eV on Mn)", "program": "dft", "known_error": "On oxides and halides with a U in our tests, it missed measured formation enthalpies by 0.03 eV per atom and volumes by 1% on average. Its competing phases and elements may have used any of our builds. Put on one zero, their energies agreed within 0.13 meV per atom in nine of ten, but about one magnetic run in fifty ended in another state."}, "notes": ["A learned potential took the relaxation's first steps, and DFT finished it. No distortion of lower symmetry was looked for, except any that an order of spins or orbitals brings, so the crystal may be unstable against one.", "The hull is built from a list of measured and predicted phases of these elements, in the same method. Most of those were relaxed by a learned potential and then loosely by DFT, which in a few left the potential's cell as it was.", "The energies of the metals with a U, and of O₂, F₂ and Cl₂, each have a shift that is fitted to measured formation enthalpies.", "The states at the Fermi level are averaged over about 0.1 eV.", "A label such as O1 counts that element's sites, in the structure's order.", "The formation energy is relative to bcc Ba, fcc Ca, Mn's fitted energy and O₂'s fitted energy.", "Our list of phases has no other structure of this formula, so none was compared.", "r²SCAN+U can choose the wrong magnetic order, or give one to a crystal that really has none."], "caution": "Some of these results are doubtful; see the notes after them.", "structure": {"cell": {"a": 10.133, "b": 5.974, "c": 10.146, "beta": 110.92}, "sites": [["Ba", "8f", 0.1259, 0.2438, 0.6249], ["Ca", "4c", 0.25, 0.25, 0], ["Mn", "4e", 0, 0.2418, 0.25], ["O", "8f", 0.1008, 0.4932, 0.3511], ["O", "8f", 0.1131, 0.2359, 0.1358], ["O", "8f", 0.1211, 0.0327, 0.3693]], "relaxed_in": "r²SCAN+U (U = 1.7 eV on Mn)", "before_relaxation": {"source": "a calculated one from the Open Quantum Materials Database", "space_group": "I4/m", "cell": {"a": 5.875, "c": 8.324}, "sites": [["Ba", "4d", 0, 0.5, 0.25], ["Ca", "2a", 0, 0, 0], ["Mn", "2b", 0, 0, 0.5], ["O", "4e", 0, 0, 0.2713], ["O", "8h", 0.2639, 0.2785, 0]]}}, "values": {"formation_energy_eV_per_atom": -2.466, "energy_above_hull_meV_per_atom": 124, "band_gap_eV": 0.0, "states_at_fermi_level_per_eV_per_atom": 0.33, "unenhanced_sommerfeld_coefficient_mJ_per_K2_per_mol_of_atoms": 0.77, "density_g_per_cm3": 5.39, "volume_Å3_per_atom": 14.34, "magnetic_order": "ferromagnetic", "kind_of_order_is_decided_in_this_method": true, "net_moment_μB_per_formula_unit": 5.0, "dimensions_of_bonding": 3, "is_polar": false, "nearest_neighbours_Å": {"Mn–O": 1.86, "Ca–O": 2.25, "Ba–O": 2.86}, "neighbours": {"Ba": "12 O at 2.86 to 3.11 Å [BaO₁₂ cuboctahedron]", "Ca": "6 O (2 at 2.25, 2 at 2.28 and 2 at 2.30 Å) [CaO₆ octahedron]", "Mn": "6 O (2 at 1.86 and 4 at 1.90 Å) [MnO₆ octahedron, angles 75 to 96°]", "O1": "1 Mn at 1.90 Å, 1 Ca at 2.30 Å and 4 Ba at 2.86 to 3.08 Å", "O2": "1 Mn at 1.90 Å, 1 Ca at 2.28 Å and 4 Ba (1 at 2.87, 2 at 2.88 and 1 at 3.11 Å)", "O3": "1 Mn at 1.86 Å, 1 Ca at 2.25 Å and 4 Ba (2 at 2.87, 1 at 2.99 and 1 at 3.02 Å)"}, "shortest_distances_of_other_pairs_Å": {"Ba–Mn": 3.54, "Ba–Ca": 3.56}, "lowest_mixture_of_other_formulas": [{"formula": "Ba7Ca2Mn5O20", "space_group": "R-3m", "share_of_atoms": 0.68, "formation_energy_eV_per_atom": -2.644, "structure_is_from": "the Materials Project"}, {"formula": "BaO2", "space_group": "I4/mmm", "share_of_atoms": 0.18, "formation_energy_eV_per_atom": -2.186, "structure_is_from": "the Materials Project"}, {"formula": "CaO", "space_group": "Fm-3m", "share_of_atoms": 0.08, "formation_energy_eV_per_atom": -3.293, "structure_is_from": "the Materials Project"}, {"formula": "CaO2", "space_group": "C2/c", "share_of_atoms": 0.06, "formation_energy_eV_per_atom": -2.259, "structure_is_from": "OQMD"}], "energy_above_that_mixture_meV_per_atom": 124}, "notes_on_the_results": {"notes": ["The crystal's relaxation began in space group I4/m with 10 atoms in the primitive cell, and didn't keep that symmetry.", "Through its 12 O, Ba shares faces with 6 Ba, 4 Ca and 4 Mn, and corners with 12 Ba. Through its 6 O, Ca shares faces with 8 Ba, and corners with 6 Mn. Through its 6 O, Mn shares faces with 8 Ba, and corners with 6 Ca.", "Occupations of the d shells' natural orbitals, out of 1 for each spin, with U = 1.7 eV on Mn: Mn, majority 0.99 × 3, 0.44, 0.43 and minority 0.34 × 2, 0.16, 0.15 × 2.", "The electrons with a U may settle in several states, and this is the lowest that a search found in this cell.", "The crystal comes out as a metal with its U, which suits insulators: a U favours moments, and an order of charges or orbitals that would open a gap can be missed."]}, "run_times": {"relaxation_and_ground_state": ["The learned potential PET-OMat, first guess at the structure, which DFT may not use (10 atoms): 10 s on 4 vCPUs (AMD EPYC).", "r²SCAN+U single point, 23 runs: from 6 s (10 atoms, 5×5×5 k-mesh, light settings) to 24 s (10 atoms, 4×4×4 k-mesh, spin-polarised) on 4 vCPUs (AMD EPYC), summing to 5.3 min.", "r²SCAN+U single point, 12 runs (spin-polarised): from 11 s (20 atoms, 64 k-points, light settings) to 99 s (40 atoms, 180 k-points) on 16 vCPUs, summing to 7.1 min.", "r²SCAN+U search for the lowest filling of the orbitals, 2 runs (10 atoms, spin-polarised, light settings): 12 s (16 k-points) and 24 s (3×3×3 k-mesh) on 4 vCPUs (AMD EPYC).", "r²SCAN+U search for the lowest filling of the orbitals (40 atoms, 9 k-points, spin-polarised, light settings): 24 s on 16 vCPUs (AMD EPYC).", "r²SCAN+U relaxation, 9 runs: from 15 s (10 atoms, 576 k-points, spin-polarised, 2 steps) to 6.7 min (40 atoms, 84 k-points, spin-polarised, 18 steps) on 16 vCPUs, summing to 18 min.", "r²SCAN+U single point with band energies, 3 runs (20 atoms, 360 k-points, spin-polarised): from 63 s (bands at 36 k-points) to 1.8 min (bands at 15 k-points) on 16 vCPUs, summing to 4.6 min.", "Together these used 8.4 vCPU-hours."]}}